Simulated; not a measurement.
{"formula": "TaFe4In", "space_group": "F-43m", "property": "Bader charges", "method": {"name": "r²SCAN, with Bader's analysis of the density", "program": "our DFT code", "known_error": "In our tests on over 100 crystals, our DFT code's and VASP's mean charges of an element differed by 0.01 e in the median, and by about 0.3 e at most, in perchlorates, where our DFT code's match a calculation with all the electrons."}, "notes": ["A Bader charge is not an oxidation state: in a salt it's usually smaller, and in an alloy it also counts how the atoms share the space.", "Our own script averages the atoms' charges, and gives any maximum of the density on a bond between two like atoms of a non-metal or metalloid to those atoms.", "Electrons between the atoms, as in an electride, count as an atom's unless the density has a maximum there.", "The values leave out spin–orbit coupling.", "The remaining notes are on the crystal's structure and ground state.", "r²SCAN puts the magnetic metals Cr, Fe and Co too low in energy beside many of their compounds, so one that has been made can seem unstable, most of all where that element is among its competing phases.", "The magnetic orders were compared without spin–orbit coupling, which is strong on Ta, and can change which is lowest.", "r²SCAN can give a metal moments that are too large, or that the real one lacks, and can choose the wrong order."], "values": {"mean_charges_e": {"Ta": 0.88, "Fe": -0.26, "In": 0.16}, "mean_basin_volumes_Å3": {"Ta": 15.8, "Fe": 12.6, "In": 16.5}}, "structure": {"cell": {"a": 6.918}, "sites": [["Ta", "4a", 0, 0, 0], ["Fe", "16e", 0.6253, 0.6253, 0.6253], ["In", "4c", 0.25, 0.25, 0.25]], "relaxed_in": "r²SCAN", "starting_structure": "a calculated one from the Alexandria database"}, "ground_state": {"method": "r²SCAN", "program": "our DFT code", "energy_above_hull_meV_per_atom": 36, "magnetic_order": "ferrimagnetic"}, "run_times": {"this_property": ["Our DFT code, r²SCAN single point with Bader charges (6 atoms, 10×10×10 k-mesh, spin-polarised): 36 s on 4 vCPUs (AMD EPYC)."]}}